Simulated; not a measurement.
{"formula": "Y2Be2GeO7", "space_group": "P-42_1m", "property": "phonon spectrum", "method": {"name": "harmonic phonons by finite displacements in r²SCAN", "program": "The DFT code for the forces and phonopy 4.13 for the interpolation, with our own scripts for the force constants and sums", "known_error": "In our tests of r²SCAN on insulators without moments, the highest optical frequency at Γ, without any longitudinal shift, was typically 1.3% from the measured one (91 crystals) and the entropy at 298 K 1.2% (62), with nine in ten within about 6 and 4%, but one soft polar mode was 30% too low."}, "notes": ["The force constants are from frozen waves at 7 distinct wavevectors, on a superlattice that is at least 17 Å across.", "The LO–TO splitting is from Born charges and ε∞ found by perturbation theory with r²SCAN.", "The optical frequencies at Γ are without the shift of the longitudinal modes.", "The sums over the modes are given whether or not the crystal survives to each temperature, and leave out anharmonicity and thermal expansion.", "An instability between the calculated wavevectors could be missed, as could a weak one to a uniform strain.", "The Debye temperature is that of a Debye spectrum with the same mean frequency, and can lie far from the usual one, which rests on the sound waves.", "The dispersion's lines are in the reciprocal axes of the conventional cell, and run from Γ up to the wave that doubles the primitive cell. A point with * is interpolated, which is least sure for the lowest branches, and can make a real mode imaginary. At ζ = 0 the longitudinal modes have their shift for that direction.", "The remaining notes are on the crystal's structure and ground state.", "The gap in r²SCAN is typically 20 to 30% too narrow, by our tests."], "structure": {"cell": {"a": 7.393, "c": 4.785}, "sites": [["Y", "4e", 0.1585, 0.6585, 0.4949], ["Be", "4e", 0.3648, 0.8648, 0.0479], ["Ge", "2a", 0, 0, 0], ["O", "2c", 0, 0.5, 0.8138], ["O", "4e", 0.3577, 0.8577, 0.7182], ["O", "8f", 0.0814, 0.1711, 0.7842]], "relaxed_in": "r²SCAN", "starting_structure": "a measured one from the Crystallography Open Database"}, "values": {"has_imaginary_modes": false, "highest_frequency_cm-1": 1030, "optical_frequencies_at_gamma_cm-1": [110, 110, 116, 138, 142, 153, 153, 185, 193, 193, 197, 216, 216, 220, 256, 260, 260, 265, 269, 271, 271, 297, 300, 300, 300, 317, 322, 326, 326, 343, 351, 353, 353, 385, 394, 394, 441, 463, 471, 481, 481, 482, 491, 526, 526, 583, 583, 615, 629, 634, 639, 668, 668, 750, 770, 770, 772, 772, 780, 788, 831, 836, 836, 855, 855, 901, 913, 977, 977], "highest_longitudinal_frequency_at_gamma_cm-1": 1023, "frequencies_at_zone_boundary_cm-1": {"X": [79, 79, 95, 95, 123, 123, 132, 132, 161, 161, 189, 189, 194, 194, 209, 209, 225, 225, 237, 237, 273, 273, 284, 284, 288, 288, 310, 310, 316, 316, 347, 347, 364, 364, 378, 378, 388, 388, 418, 418, 447, 447, 478, 478, 501, 501, 528, 528, 600, 600, 624, 624, 639, 639, 677, 677, 768, 768, 771, 771, 779, 779, 830, 830, 841, 841, 857, 857, 907, 907, 988, 988], "Z": [102, 102, 113, 127, 135, 142, 142, 151, 151, 169, 172, 172, 187, 187, 203, 213, 216, 227, 230, 232, 232, 236, 255, 255, 282, 282, 300, 309, 313, 327, 327, 344, 359, 372, 374, 374, 386, 394, 432, 432, 449, 474, 474, 500, 510, 510, 513, 522, 580, 580, 612, 620, 636, 641, 656, 656, 761, 761, 764, 771, 771, 778, 796, 823, 842, 846, 879, 879, 936, 960, 960, 1030], "M": [104, 104, 109, 109, 123, 123, 123, 123, 167, 167, 189, 189, 195, 195, 205, 205, 210, 210, 231, 231, 252, 252, 277, 277, 305, 305, 310, 310, 327, 327, 342, 342, 367, 367, 376, 376, 386, 386, 440, 440, 440, 440, 474, 474, 500, 500, 519, 519, 602, 602, 631, 631, 635, 635, 677, 677, 769, 769, 769, 769, 778, 778, 824, 824, 851, 851, 858, 858, 911, 911, 982, 982], "R": [116, 116, 125, 125, 130, 130, 148, 148, 164, 164, 175, 175, 188, 188, 195, 195, 221, 221, 226, 226, 251, 251, 261, 261, 285, 285, 292, 292, 322, 322, 333, 333, 354, 354, 369, 369, 417, 417, 424, 424, 453, 453, 489, 489, 508, 508, 517, 517, 581, 581, 620, 620, 634, 634, 658, 658, 758, 758, 771, 771, 780, 780, 815, 815, 844, 844, 875, 875, 960, 960, 979, 979], "A": [117, 117, 121, 121, 128, 128, 145, 145, 151, 151, 171, 171, 210, 210, 210, 210, 222, 222, 231, 231, 244, 244, 256, 256, 278, 278, 309, 309, 312, 312, 331, 331, 342, 342, 383, 383, 398, 398, 441, 441, 450, 450, 493, 493, 499, 499, 511, 511, 592, 592, 619, 619, 632, 632, 659, 659, 761, 761, 768, 768, 778, 778, 821, 821, 844, 844, 879, 879, 960, 960, 968, 968]}, "dispersion_cm-1": {"(ζ, 0, 0)": {"ζ = 0": [0, 0, 0, 110, 112, 115, 138, 142, 153, 160, 185, 193, 197, 199, 216, 220, 225, 256, 260, 265, 269, 270, 271, 289, 297, 300, 300, 317, 322, 324, 326, 327, 343, 351, 353, 378, 385, 394, 416, 441, 463, 471, 481, 482, 489, 491, 526, 526, 583, 615, 617, 629, 634, 639, 668, 695, 750, 770, 772, 772, 780, 788, 826, 831, 836, 852, 855, 855, 901, 913, 977, 999], "ζ = 1/4*": [45, 52, 82, 106, 111, 116, 133, 134, 153, 165, 184, 192, 197, 205, 208, 218, 225, 241, 249, 250, 270, 272, 278, 279, 293, 300, 303, 314, 316, 318, 330, 344, 354, 362, 368, 380, 387, 389, 408, 436, 452, 459, 479, 480, 490, 510, 517, 531, 588, 612, 620, 627, 634, 641, 669, 690, 757, 770, 771, 773, 780, 784, 827, 832, 836, 847, 856, 857, 903, 911, 980, 996], "ζ = 1/2": [79, 79, 95, 95, 123, 123, 132, 132, 161, 161, 189, 189, 194, 194, 209, 209, 225, 225, 237, 237, 273, 273, 284, 284, 288, 288, 310, 310, 316, 316, 347, 347, 364, 364, 378, 378, 388, 388, 418, 418, 447, 447, 478, 478, 501, 501, 528, 528, 600, 600, 624, 624, 639, 639, 677, 677, 768, 768, 771, 771, 779, 779, 830, 830, 841, 841, 857, 857, 907, 907, 988, 988]}, "(ζ, ζ, 0)": {"ζ = 0": [0, 0, 0, 110, 112, 115, 138, 142, 153, 160, 185, 193, 197, 199, 216, 220, 225, 256, 260, 265, 269, 270, 271, 289, 297, 300, 300, 317, 322, 324, 326, 327, 343, 351, 353, 378, 385, 394, 416, 441, 463, 471, 481, 482, 489, 491, 526, 526, 583, 615, 617, 629, 634, 639, 668, 695, 750, 770, 772, 772, 780, 788, 826, 831, 836, 852, 855, 855, 901, 913, 977, 999], "ζ = 1/4*": [62, 64, 100, 115, 118, 123, 128, 130, 155, 164, 180, 198, 198, 200, 203, 208, 229, 231, 236, 249, 258, 264, 277, 283, 289, 298, 301, 308, 330, 334, 340, 348, 358, 359, 367, 376, 383, 387, 419, 447, 448, 456, 469, 474, 496, 507, 520, 525, 592, 608, 625, 630, 633, 640, 671, 686, 761, 769, 771, 773, 780, 780, 823, 829, 841, 850, 857, 859, 905, 912, 980, 992], "ζ = 1/2": [104, 104, 109, 109, 123, 123, 123, 123, 167, 167, 189, 189, 195, 195, 205, 205, 210, 210, 231, 231, 252, 252, 277, 277, 305, 305, 310, 310, 327, 327, 342, 342, 367, 367, 376, 376, 386, 386, 440, 440, 440, 440, 474, 474, 500, 500, 519, 519, 602, 602, 631, 631, 635, 635, 677, 677, 769, 769, 769, 769, 778, 778, 824, 824, 851, 851, 858, 858, 911, 911, 982, 982]}, "(0, 0, ζ)": {"ζ = 0": [0, 0, 0, 110, 110, 115, 138, 142, 153, 153, 185, 193, 193, 197, 216, 216, 240, 259, 260, 260, 265, 269, 271, 271, 297, 300, 300, 300, 317, 326, 326, 343, 351, 353, 353, 361, 394, 394, 435, 444, 463, 471, 481, 481, 482, 493, 526, 526, 583, 583, 615, 630, 634, 639, 668, 668, 750, 770, 770, 772, 772, 780, 815, 836, 836, 838, 855, 855, 901, 977, 977, 1023], "ζ = 1/4*": [65, 65, 115, 126, 126, 126, 128, 142, 152, 152, 183, 183, 197, 197, 205, 205, 232, 241, 241, 246, 246, 246, 261, 261, 285, 285, 303, 307, 308, 328, 328, 349, 353, 366, 366, 372, 404, 415, 415, 422, 452, 477, 477, 490, 491, 516, 518, 518, 581, 581, 617, 621, 638, 639, 663, 663, 755, 765, 765, 772, 772, 779, 803, 832, 848, 851, 858, 858, 920, 970, 970, 1026], "ζ = 1/2": [102, 102, 113, 127, 135, 142, 142, 151, 151, 169, 172, 172, 187, 187, 203, 213, 216, 227, 230, 232, 232, 236, 255, 255, 282, 282, 300, 309, 313, 327, 327, 344, 359, 372, 374, 374, 386, 394, 432, 432, 449, 474, 474, 500, 510, 510, 513, 522, 580, 580, 612, 620, 636, 641, 656, 656, 761, 761, 764, 771, 771, 778, 796, 823, 842, 846, 879, 879, 936, 960, 960, 1030]}}, "density_of_states": {"bin_width_cm-1": 100, "percent_of_modes": [2, 17, 18, 15, 11, 7, 9, 8, 8, 5, 0]}, "mean_frequency_cm-1": 451, "mean_frequency_by_element_cm-1": {"Y": 181, "Be": 694, "Ge": 315, "O": 478}, "debye_temperature_of_the_mean_frequency_K": 865, "widest_gap_cm-1": 55, "branch_groups": [{"branches": 48, "range_cm-1": [0, 532], "kinetic_energy_percent": {"O": 60, "Y": 25, "Ge": 10}}, {"branches": 6, "range_cm-1": [579, 641], "kinetic_energy_percent": {"O": 57, "Be": 40}}, {"branches": 2, "range_cm-1": [655, 695], "kinetic_energy_percent": {"Be": 65, "O": 31}}, {"branches": 12, "range_cm-1": [750, 879], "kinetic_energy_percent": {"O": 64, "Be": 29}}, {"branches": 4, "range_cm-1": [901, 1030], "kinetic_energy_percent": {"Be": 61, "O": 38}}], "zero_point_energy_meV_per_atom": 83.9, "vibrational_free_energy_meV_per_atom": {"50 K": 84, "100 K": 83, "200 K": 76, "298 K": 64, "600 K": -8, "1000 K": -156}, "vibrational_entropy_J_per_K_mol_atoms": {"50 K": 0.6, "100 K": 3.1, "200 K": 9.5, "298 K": 15.4, "600 K": 29.3, "1000 K": 41.1}, "isochoric_heat_capacity_J_per_K_mol_atoms": {"50 K": 1.7, "100 K": 6.0, "200 K": 12.7, "298 K": 16.9, "600 K": 22.1, "1000 K": 23.8}, "isochoric_specific_heat_at_298_K_J_per_g_K": 0.533, "mean_on_site_force_constant_N_per_m": {"Y": 214, "Be": 280, "Ge": 641, "O": 265}, "rms_displacement_along_one_axis_at_298_K_Å": {"Y": 0.065, "Be": 0.07, "Ge": 0.057, "O": 0.075}, "rms_displacement_along_one_axis_at_0_K_Å": {"Y": 0.035, "Be": 0.057, "Ge": 0.033, "O": 0.054}, "rms_displacement_by_axis_at_298_K_Å": {"Y": {"c": 0.067, "perpendicular to c": 0.065}, "Be": {"c": 0.068, "perpendicular to c": 0.072}, "Ge": {"c": 0.058, "perpendicular to c": 0.056}, "O": {"c": 0.07, "perpendicular to c": 0.077}}}, "ground_state": {"method": "r²SCAN", "program": "dft", "energy_above_hull_meV_per_atom": 0, "magnetic_order": "none"}, "notes_on_the_results": {"notes": ["The zone's boundary is listed only where a wave doubles the cell. The softest mode there has 52% of its kinetic energy on Y, 28% on O and 17% on Ge."]}, "run_times": {"this_property": ["r²SCAN single point (24 atoms, 64 k-points): 23 s on 4 vCPUs (AMD EPYC).", "r²SCAN single point, 131 runs: from 9 s (24 atoms, 64 k-points) to 84 s (96 atoms, 16 k-points) on 16 vCPUs, summing to 68 min.", "r²SCAN DFPT permittivity and Born charges with their ground state (24 atoms, 45 k-points, further k-points of its own for the field's response): 12 s on 16 vCPUs (AMD EPYC).", "phonopy, phonon spectrum and thermal properties from given force constants (24 atoms): 3 s on 4 vCPUs (AMD EPYC).", "phonopy, phonon density of states from given force constants (24 atoms): 2 s on 4 vCPUs (AMD EPYC).", "phonopy, phonon dispersion from given force constants (24 atoms): 1 s on 4 vCPUs (AMD EPYC).", "Together these used 18 vCPU-hours."]}}